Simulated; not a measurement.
{"formula": "Rb4SiS4", "space_group": "P4_2/nmc", "property": "electric field gradients and quadrupole couplings", "method": {"name": "r²SCAN+rVV10", "program": "dft", "known_error": "In our tests on 74 crystals, 83 quadrupole couplings of various elements lay typically 10% from the measured ones, and within 25% four times in five, though small ones can be far off."}, "notes": ["The gradients are for atoms at rest. Vzz is the tensor's principal value of largest size. A coupling is the size of eQVzz/h, for the isotope's tabulated quadrupole moment Q (Stone, IAEA, INDC(NDS)-0833, 2021).", "The remaining notes are on the crystal's structure and ground state.", "The gap in r²SCAN+rVV10 is typically 20 to 30% too narrow, by our tests."], "caution": "The crystal's structure or ground state is in some doubt; see the notes after the results.", "structure": {"origin_choice": 2, "cell": {"a": 9.015, "c": 6.859}, "sites": [["Rb", "8g", 0.25, 0.0285, 0.5992], ["Si", "2a", 0.75, 0.25, 0.75], ["S", "8g", 0.25, 0.552, 0.0767]], "relaxed_in": "r²SCAN+rVV10", "starting_structure": "a calculated one from the Alexandria database"}, "values": {"sites": {"Rb": {"Vzz_1e21_V_per_m2": 3.57, "asymmetry": 0.75, "Vzz_axis": "at 75° to its shortest bond (to S)", "isotope": "87Rb", "quadrupole_coupling_size_MHz": 11.5, "highest_NQR_line_MHz": 6.27}, "Si": {"Vzz_1e21_V_per_m2": 0.41, "asymmetry": 0.0}, "S": {"Vzz_1e21_V_per_m2": 11.8, "asymmetry": 0.22, "isotope": "33S", "quadrupole_coupling_size_MHz": 19.9, "highest_NQR_line_MHz": 10.0}}}, "ground_state": {"method": "r²SCAN+rVV10", "program": "dft", "energy_above_hull_meV_per_atom": 20, "magnetic_order": "none"}, "notes_on_the_results": {"notes": ["The remaining notes are on the crystal's structure and ground state.", "The crystal lies 20 meV per atom above another structure of this formula, one built by analogy with a form of Rb₄SnS₄, in space group P-43n."]}, "run_times": {"this_property": ["r²SCAN+rVV10 single point with electric field gradients (18 atoms, 72 k-points): 19 s on 4 vCPUs (AMD EPYC)."]}}